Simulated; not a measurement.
{"formula": "PuNi4", "space_group": "C2/m", "property": "magnetic ground state among collinear orders", "method": {"name": "r²SCAN", "program": "dft", "known_error": "On compounds of Ce, Yb and the actinides in our tests, it told rightly whether a magnet has a net moment or is an antiferromagnet in 29 of 41, and gave moments to 30 of 43 that have no magnetic order."}, "notes": ["The moments are spins alone, and a site's is that within a sphere whose radius is about 0.4 of its atom's shortest bond.", "A label such as Pu1 counts that element's sites, in the structure's order.", "The values with spin–orbit coupling rest on a further run, with no atom moved and the spins started along c. All the others leave it out. A small change in an actinide's spin doesn't show that the coupling matters little.", "The polarisation is averaged over about 0.1 eV.", "Moments that are too large can reverse the polarisation's sign, as they do in iron.", "A partly filled 5f shell has several states in r²SCAN, and a calculation can end in one that is up to 0.1 eV per atom above the lowest, with another gap and another ranking of the magnetic orders. In our tests, r²SCAN's volumes for metals with moments on plutonium ran from 6% too small to 10% too large.", "The moments on plutonium are the spins alone, without the orbital moment, which opposes the spin and is usually as large or larger. The real moments on plutonium, and their order, may be quite different, and in many such metals they vanish. With five 5f electrons plutonium's real moment is about 1 μB at most, and with six it is zero, so a larger spin here doesn't mean a larger real moment.", "In our tests r²SCAN made most magnetic metals' net moments too large, a few by over half. A weak moment can be several times too large, and even a large one may not be real.", "DFT can miss strong correlation in the 5f bands of plutonium, so the real states at the Fermi level may be quite different."], "caution": "Some of these results are doubtful; see the notes after them.", "values": {"magnetic_order": "ferrimagnetic", "kind_of_order_is_decided_in_this_method": true, "net_moment_μB_per_formula_unit": 3.67, "magnetisation_T": 0.63, "site_moments_μB": {"Pu1": 4.55, "Pu2": 4.48, "Ni1": -0.45, "Ni2": [-0.38, -0.42], "Ni3": [-0.32, -0.36, -0.39], "Ni4": -0.44}, "spin_polarisation_at_fermi_level_percent": 67, "with_spin_orbit": {"sizes_of_spin_moments_μB": {"Pu": 4.23, "Ni": {"from": 0.29, "to": 0.43}}, "net_spin_moment_μB_per_formula_unit": 3.44}, "without_it_on_the_same_k_points": {"sizes_of_spin_moments_μB": {"Pu": 4.51, "Ni": {"from": 0.33, "to": 0.46}}, "net_spin_moment_μB_per_formula_unit": 3.62}, "list_of_orders_from_another_structure_or_filling": [{"order": "parallel spins on Pu1 and Pu2 with Ni1, Ni2, Ni3 and Ni4 opposed", "energy_meV_per_magnetic_atom": 0}, {"order": "parallel spins on Pu1 and Pu2 with Ni1, Ni2, Ni3 and Ni4 opposed and another filling of the orbitals", "energy_meV_per_magnetic_atom": 9.9}, {"order": "spins opposed in none of the Pu2–Pu2 pairs at 3.23 Å, none of the Pu1–Pu2 pairs at 3.57 Å and all of the Pu2–Pu2 pairs at 4.27 Å", "energy_meV_per_magnetic_atom": 12.3}, {"order": "spins opposed in all of the Pu2–Pu2 pairs at 3.23 Å, all of the Pu1–Pu2 pairs at 3.57 Å and none of the Pu2–Pu2 pairs at 4.27 Å", "energy_meV_per_magnetic_atom": 15.5}]}, "structure": {"cell": {"a": 4.847, "b": 8.425, "c": 10.086, "beta": 99.25}, "sites": [["Pu", "2a", 0, 0, 0], ["Pu", "4i", 0.1253, 0, 0.3566], ["Ni", "4g", 0, 0.336, 0], ["Ni", "4i", 0.4327, 0, 0.7991], ["Ni", "8j", 0.1308, 0.3245, 0.4035], ["Ni", "8j", 0.1856, 0.2502, 0.8035]], "relaxed_in": "r²SCAN", "starting_structure": "a measured one from the Crystallography Open Database"}, "ground_state": {"method": "r²SCAN", "program": "dft", "energy_above_hull_meV_per_atom": 1}, "notes_on_the_results": {"notes": ["By their coarse meshes of k-points, the list's energies can be several meV off.", "The runs in the list of orders had another structure, spin state or filling of the orbitals than the ground state, so their energies don't measure the coupling of its spins.", "This is the lowest state found from 15 collinear starts. The list's distances and energies, per Pu, are from rougher runs with fewer k-points, on the structure to which parallel spins first relaxed. With the two compared states relaxed and with the full k-points, the best other state whose large spins aren't parallel lies 70 meV per Pu higher. The list leaves out further states, from +15.3 up.", "Parallel spins gain 90 meV per Pu by a distortion that changes the crystal's symmetry, to which an opposed order led. Much of that gain may come from another filling of the f orbitals, and not from the atoms' moves.", "A distortion to a lower symmetry shifts atoms by up to 0.01 Å, which is averaged out in the structure that is given.", "Another order, which lay 15.3 meV per Pu above parallel spins in the rougher runs, has no final run on this state's structure. So their lead may be smaller."]}}